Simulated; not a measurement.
{"formula": "CaV2O6", "space_group": "C2/m", "property": "point defect", "of": {"defect": "N on O's site", "site": ["O", "4i", 0.246, 0, 0.3964]}, "method": {"name": "HSE06 supercell at one k-point, with the atoms held where r²SCAN left them after a search in PBEsol, and corrected for its size", "program": "VASP 6.6.1, with our DFT code for the band gap and the permittivities, and pydefect 0.10.1 for the correction"}, "notes": ["The remaining notes are on the crystal's structure and ground state.", "A crystal with this formula and space group has been made, but this one began from another, predicted structure, and needn't have the same arrangement of atoms.", "In our tests on thirteen oxides of pentavalent V, the gap in r²SCAN was from 13% narrower than the measured one to 30% wider, and more often wider."], "caution": "Some of these results are doubtful; see the notes after them.", "structure": {"cell": {"a": 10.111, "b": 3.636, "c": 7.131, "beta": 103.51}, "sites": [["Ca", "2a", 0, 0, 0], ["V", "4i", 0.2362, 0, 0.6712], ["O", "4i", 0.0901, 0, 0.7282], ["O", "4i", 0.246, 0, 0.3964], ["O", "4i", 0.36, 0, 0.874]], "relaxed_in": "r²SCAN", "starting_structure": "a calculated one from the Alexandria database"}, "values": {"host_band_gap_eV": 4.51, "stable_charges": [3, 2, 1, 0, -1], "further_charges_may_be_stable": true, "transition_levels": [{"charges": "+3/+2", "above_valence_band_eV": 1.25, "below_conduction_band_eV": 3.26}, {"charges": "+2/+1", "above_valence_band_eV": 1.46, "below_conduction_band_eV": 3.04}, {"charges": "+1/0", "above_valence_band_eV": 1.52, "below_conduction_band_eV": 2.99}, {"charges": "0/-1", "above_valence_band_eV": 2.36, "below_conduction_band_eV": 2.14}]}, "ground_state": {"method": "r²SCAN", "program": "our DFT code", "energy_above_hull_meV_per_atom": 0, "magnetic_order": "none"}, "notes_on_the_results": {"notes": ["Charges from +3 to −1 were calculated, in a supercell of 54 atoms whose images lie 9.5 Å apart. There, at one mean-value k-point, away from Γ, VASP relaxed 20 defect structures with PBEsol, and then, with r²SCAN, the best at each charge that the defect held. A relaxation stops, often at its first step in the second functional, once it is predicted to gain under 4 meV more in the first or 8 meV in the second, and that gain is counted. One that runs out of steps may have up to 50 meV left. The size correction (after Kumagai and Oba) uses a static permittivity of 7.4 to 17.5 by axis. Of three sites it is on the one that is lowest at a charge of −1, by 0.64 and 0.69 eV in PBEsol. Its other charges were started only there, and on another site its levels may differ.", "VASP then ran HSE06 on five of the defect's structures and on the perfect cell, with the atoms held. Those are the states that were stable in r²SCAN or might become so, and the hybrid hasn't tested any other charge. The valence-band top is the perfect cell's highest level, moved by r²SCAN's step from its k-point to the true top, and the gap of 4.5 eV is HSE06's by our DFT code.", "As the Fermi level rises through the gap, the defect's charge goes from +3 to +2, then +1, then 0, then −1. (+3/+2) lies 1.25 eV above the valence-band top and 3.26 eV below the conduction-band bottom. (+2/+1) lies 1.46 eV above the valence-band top and 3.04 eV below the conduction-band bottom. (+1/0) lies 1.52 eV above the valence-band top and 2.99 eV below the conduction-band bottom. (0/−1) lies 2.36 eV above the valence-band top and 2.14 eV below the conduction-band bottom.", "Counting from the valence-band top, the study from r²SCAN's energies, in the same gap, has (+3/+2) at 1.15 eV; (+2/0) at 1.32 eV; (0/−1) at 2.28 eV.", "At a charge of −1, it has 3 V at 1.86 to 1.97 Å, where O had 3 V at 1.90 to 1.99 Å. At a charge of 0, with one unpaired electron and 48% of the atoms' spin on one N, it has 3 V at 1.92 to 2.04 Å, where O had 3 V at 1.90 to 1.99 Å. At a charge of +1, it has 1 O at 1.47 Å and 3 V at 1.90 to 2.09 Å, where O had 3 V at 1.90 to 1.99 Å, and one O atom has moved 1.2 Å off its site. At a charge of +2, with one unpaired electron and 50% of the atoms' spin on one N, it has 1 O at 1.36 Å and 2 V at 1.92 to 2.08 Å, where O had 3 V at 1.90 to 1.99 Å (of which 1 V is now 2.68 Å away), and lies 0.5 Å off the site, and one O atom has moved 1.1 Å towards the defect's site. At a charge of +3, it has 2 O at 1.40 Å and 2 V at 2.00 to 2.02 Å, where O had 3 V at 1.90 to 1.99 Å (of which 1 V is now 2.71 Å away), and lies 0.8 Å off the site, and one O atom has moved 1.3 Å towards the defect's site.", "At a charge of +3, HSE06 leaves a force of 0.8 eV/Å, net of any in the perfect cell, on an atom, so that state might gain up to some tenths of an eV by relaxing.", "No charge more positive than +3 was calculated, though it may reach one, so a level may be missing. Only the nearest neighbours are listed, so longer bonds may be left out.", "The charges +2 and +1 are stable by 0.10 eV at most, which is within this method's error, so they may not all be stable. In such a compound of V, HSE06's gap may be too wide as well as too narrow, and the levels' depths err with it."], "on_the_method": {"known_error": "Only two deep acceptors' levels were checked, which were 0.06 and 0.13 eV deeper than measured."}}, "run_times": {"this_property": ["Our DFT code, r²SCAN single point (9 atoms, 100 k-points): 7 s on 4 vCPUs (AMD EPYC).", "Our DFT code, HSE06 single point with band energies (9 atoms, 50 k-points, bands at 4 k-points): 43 s on 16 vCPUs (AMD EPYC).", "Our DFT code, r²SCAN single point with band energies (9 atoms, 162 k-points, bands at 4 k-points): 7 s on 4 vCPUs (AMD EPYC).", "Our DFT code, r²SCAN DFPT Γ-point phonons, permittivity and Born charges with their ground state (9 atoms, 100 k-points, further k-points of its own for the field's response): 17 s on 16 vCPUs (AMD EPYC).", "pydefect, finite-size charge corrections, 26 runs: 2 to 4 s each on 4 vCPUs, summing to 66 s.", "Its runs, timed or not, include those on the perfect crystal, and the semilocal search for the defect's structures."]}}